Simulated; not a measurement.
{"formula": "Ta3Cu3N", "space_group": "Fd-3m", "property": "optical response and colour of a metal", "method": {"name": "r²SCAN", "program": "dft", "known_error": "In our tests on 21 metals, its reflectance near 633 nm missed the measured one by 4 percentage points in the median, but by 19 to 28 in copper, TiN and AuAl₂, and in an earlier test by 38 in VN."}, "notes": ["The spectrum is that of independent particles, without local fields or spin–orbit coupling. The free electrons' damping isn't calculated, but taken as 0.1 eV. The transitions between bands are smeared by 0.1 eV, and their lifetimes, which would smooth peaks and dips, are left out.", "A reflectance is a flat surface's at normal incidence, and the colour is that of its mirror reflection in daylight. They and ε are means over polarisations. The film is free-standing and has that mean ε, and the sunlight is AM1.5G. The sphere is far smaller than the wavelength, and a value for a range is a mean over photon energy.", "r²SCAN puts the filled d bands of Cu too high, so any transitions from them begin too low, in a true metal by some tenths of an eV.", "The lowest plasmon is taken as the first energy at which ε₁ rises through zero with an ε₂ under 2, or under 5 if that zero is sharp. The strongest peak of energy loss can lie far higher. Over 8 eV ε₁ often grazes zero, so the plasmon can be many eV wide, and another zero could have counted. Its energy hasn't been tested against measurement."], "structure": {"origin_choice": 2, "cell": {"a": 11.401}, "sites": [["Ta", "48f", 0.4412, 0.125, 0.125], ["Cu", "16c", 0, 0, 0], ["Cu", "32e", 0.2068, 0.2068, 0.2068], ["N", "16d", 0.5, 0.5, 0.5]], "relaxed_in": "r²SCAN", "starting_structure": "a calculated one from the Alexandria database"}, "values": {"unscreened_plasma_energy_of_free_electrons_eV": 2.99, "lowest_plasmon_eV": 18.88, "interband_onset_eV": null, "reflectance_percent": {"450 nm": 45, "550 nm": 53, "633 nm": 52, "650 nm": 53}, "permittivity_at_633_nm": {"ε1": -0.01, "ε2": 18}, "interband_ε2": {"0.5 eV": 72, "0.75 eV": 77, "1 eV": 44, "1.25 eV": 31, "1.5 eV": 20, "2 eV": 18, "3 eV": 13, "5 eV": 9.0}, "plasmonic_quality_−ε1/ε2_at_633_nm": 0.0, "colour_CIELAB": {"L*": 77, "a*": -2, "b*": 6, "C*": 6}, "sunlight_absorbed_by_an_opaque_piece_percent": 41, "daylight_through_a_10_nm_film_percent": 26, "absorption_of_a_small_sphere_in_water_um2_per_um3": {"400 to 700 nm": 16, "700 to 1350 nm": 5.4}, "mean_interband_ε2_from_800_to_2500_nm": 48}, "ground_state": {"method": "r²SCAN", "program": "dft", "energy_above_hull_meV_per_atom": 54, "magnetic_order": "none"}, "notes_on_the_results": {"notes": ["The mean ε₁ first rises through zero at 0.56 eV, but with an ε₂ of 76 that is too damped to count as a plasmon. The lowest zero that is sharp, or has little loss, is the plasmon at 18.88 eV.", "The mean ε₂ of the transitions between bands is already over 1 at 0.3 eV, the lowest energy that is looked at, so no onset is given. A clear window, in which it stays under 1 just above the plasmon, is looked for only where the plasmon lies under 5 eV.", "The absorption of a small sphere of it in water has no strong, clear peak between 0.5 and 5 eV, but rises to 45 μm² per μm³ by 5 eV. The sphere's plasmon needs ε₁ near −3.5 and a small ε₂."]}, "run_times": {"this_property": ["r²SCAN single point with independent-particle optics (28 atoms, 6×6×6 k-mesh, 382 bands, k·p interpolation between the k-points): 2.1 min on 4 vCPUs (AMD EPYC)."]}}